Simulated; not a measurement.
{"formula": "Y2FeRh4B4", "space_group": "Fmmm", "property": "magnetic ground state among collinear orders", "method": {"name": "r²SCAN", "program": "dft", "known_error": "On metals of V to Ni other than oxides and halides in our tests, it told rightly whether a magnet has a net moment or is an antiferromagnet in 82 of 96, made strong magnets' net moments 14% too large on average, and gave moments to 13 of 22 that have no magnetic order. Its competing phases and elements may have used any of our builds. Put on one zero, their energies agreed within 0.13 meV per atom in nine of ten, but about one magnetic run in fifty ended in another state."}, "notes": ["r²SCAN puts the magnetic metals Cr, Fe and Co too low in energy beside many of their compounds, so one that has been made can seem unstable, most of all where that element is among its competing phases."], "structure": {"cell": {"a": 5.388, "b": 9.376, "c": 11.258}, "sites": [["Y", "8i", 0, 0, 0.3607], ["Fe", "4a", 0, 0, 0], ["Rh", "8e", 0.25, 0.25, 0], ["Rh", "8f", 0.25, 0.25, 0.25], ["B", "16m", 0, 0.1476, 0.1295]], "relaxed_in": "r²SCAN", "starting_structure": "a calculated one from the Open Quantum Materials Database"}, "values": {"magnetic_order": "none", "kind_of_order_is_decided_in_this_method": true, "net_moment_μB_per_formula_unit": 0.0}, "ground_state": {"method": "r²SCAN", "program": "dft", "energy_above_hull_meV_per_atom": 37}, "notes_on_the_results": {"notes": ["No lower state came from starting with parallel or opposed spins."]}}